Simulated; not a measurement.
{"formula": "NaCa2ReO6", "space_group": "P2_1/c", "property": "spin–orbit splittings at the band edges", "method": {"name": "r²SCAN with spin–orbit coupling", "program": "dft", "known_error": "In our tests on 11 semiconductors with no atom heavier than tellurium, r²SCAN's split-off energies were typically 5% under the measured ones (in Carrier and Wei, arXiv:cond-mat/0403409), while its gaps are usually too narrow, and its spin splittings have had only one test against measurement (Sakano et al., arXiv:1205.3005)."}, "notes": ["The bands, and so the gap, were made self-consistent with spin–orbit coupling, with no atom moved.", "The crystal has an inversion, which with time reversal keeps every level twofold, so no band's spins are split.", "Coordinates of k are in the reciprocal axes of the conventional cell.", "The remaining notes are on the crystal's structure and ground state.", "The gap in r²SCAN is typically 20 to 30% too narrow, by our tests."], "structure": {"cell": {"a": 5.45, "b": 5.799, "c": 9.473, "beta": 123.9}, "sites": [["Na", "2a", 0, 0, 0], ["Ca", "4e", 0.221, 0.0671, 0.7419], ["Re", "2d", 0.5, 0, 0.5], ["O", "4e", 0.1705, 0.1712, 0.4518], ["O", "4e", 0.2669, 0.7311, 0.4255], ["O", "4e", 0.3981, 0.0559, 0.2785]], "relaxed_in": "r²SCAN", "starting_structure": "a calculated one from the Alexandria database"}, "values": {"r²SCAN_gap_without_the_coupling_eV": 2.63, "r²SCAN_gap_with_the_coupling_eV": 2.55, "valence_top_at": "near k = (0.5, 0.25, 0)", "conduction_bottom_at": "Γ", "valence_spin_splitting_meV": 0, "valence_spin_splitting_coefficient_α_eV_Å": 0, "conduction_spin_splitting_meV": 0, "conduction_spin_splitting_coefficient_α_eV_Å": 0}, "ground_state": {"method": "r²SCAN", "program": "dft", "energy_above_hull_meV_per_atom": 0, "magnetic_order": "none"}, "notes_on_the_results": {"notes": ["Without the coupling, neither edge is a threefold level that lies clear of the other bands, so no split-off energy is given."]}, "run_times": {"this_property": ["r²SCAN+SOC single point with band energies (20 atoms, 36 k-points, with a search for the band edges over many further k-points): 19 s on 16 vCPUs (Intel Xeon)."]}}